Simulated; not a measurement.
{"formula": "MgSnO3", "space_group": "R-3", "property": "point defect", "of": {"defect": "interstitial H"}, "method": {"name": "r²SCAN supercell at one k-point, searched from several starting structures in PBEsol, corrected for its size, and set against HSE06's band edges", "program": "VASP 6.6.1, with our DFT code for the band edges and the permittivity, and pydefect 0.10.1 for the correction", "known_error": "Hydrogen's levels were 0.07 eV from measured ones on average in eight semiconductors, though in wide gaps it came out deep where a shallow state is also seen; formation energies were 0.5 eV off for Schottky and Frenkel pairs, nearly all in halides, and a like calculation of neutral oxygen vacancies was 0.8 eV off."}, "notes": ["Charges from +1 to −1 were calculated, in a supercell of 80 atoms whose images lie 10.5 Å apart. There, at one mean-value k-point, away from Γ, VASP relaxed ten defect structures with PBEsol, and then, with r²SCAN, the best at each charge that the defect held. A relaxation stops, often at its first step in the second functional, once it is predicted to gain under 4 meV more in the first or 8 meV in the second, and that gain is counted. One that runs out of steps may have up to 50 meV left. The size correction (after Kumagai and Oba) uses a static permittivity of 9.7 to 10.4 by axis.", "Only its likeliest places were calculated, so a lower one may have been missed. Only the nearest neighbours are listed, so longer bonds may be left out. HSE06 often makes so wide a gap too narrow, by a few tenths of an eV or, in the widest, by over 2 eV, so levels may lie further from one edge or both than is given, and one just inside the true gap may be missed. The edges' error also passes into the formation energies of charged states, and of those with a shallow or localised carrier.", "The remaining notes are on the crystal's structure and ground state.", "The gap in r²SCAN is typically 20 to 30% too narrow, by our tests."], "caution": "Some of these results are doubtful; see the notes after them.", "structure": {"cell": {"a": 5.265, "c": 14.102}, "sites": [["Mg", "6c", 0, 0, 0.1435], ["Sn", "6c", 0, 0, 0.3523], ["O", "18f", 0.0056, 0.3031, 0.2512]], "relaxed_in": "r²SCAN", "starting_structure": "a calculated one from the Materials Project"}, "values": {"host_band_gap_eV": 4.51, "stable_charges": [1, -1], "further_charges_may_be_stable": true, "transition_levels": [{"charges": "+1/-1", "above_valence_band_eV": 4.38, "below_conduction_band_eV": 0.13}], "formation_energy_with_fermi_level_at_valence_band_top_eV": {"+1": -1.99, "-1": 6.76}, "formation_energy_with_fermi_level_in_mid_gap_eV": 0.26, "growth_for_these_energies": {"favours_the_defect": "most", "chemical_potentials_from_elements_at_0_K_eV": {"H": -0.71}, "in_equilibrium_with": ["H₂ gas at 1000 K and 1 bar"]}}, "ground_state": {"method": "r²SCAN", "program": "our DFT code", "energy_above_hull_meV_per_atom": 9, "magnetic_order": "none"}, "notes_on_the_results": {"notes": ["Aligned by the mean electrostatic potential, HSE06's valence-band top lies 0.79 eV below r²SCAN's, and its conduction-band bottom 0.18 eV above r²SCAN's, whose gap is 3.54 eV with the supercell's settings. These values leave out spin–orbit coupling, which hardly changes the ground state's gap. Unless it is said below, a deep level stays put while those edges move, so its depth changes by that edge's shift.", "The level (+1/−1) takes more than one electron at once, but there the charge 0 lies 0.09 eV higher by a hydrogen-like estimate, so near that a negative U isn't shown.", "At a charge of +1, it has 1 O at 1.01 Å. At a charge of −1, it has 2 Sn at 1.86 Å.", "H₂ is taken as no richer than at 1000 K and 1 bar, and all else is at 0 K. Steam and hydrogen's other gaseous compounds are counted only as solids at 0 K, so in a crystal that hydrogen reduces easily the true formation energy is higher. With the Fermi level less than 1.99 eV above the valence-band top its energy is below zero, so it would form until it had pushed the Fermi level back."]}, "run_times": {"this_property": ["Our DFT code, r²SCAN single point (10 atoms, 98 k-points): 7 s on 4 vCPUs (Intel Xeon Platinum 8259CL).", "Our DFT code, HSE06 single point with band energies (10 atoms, 4×4×4 k-mesh, bands at 2 k-points): 11 s on 16 vCPUs (AMD EPYC).", "Our DFT code, r²SCAN single point with band energies (10 atoms, 196 k-points, bands at 4 k-points): 7 s on 4 vCPUs (Intel Xeon Platinum 8488C).", "Our DFT code, r²SCAN DFPT Γ-point phonons, permittivity and Born charges with their ground state (10 atoms, 98 k-points, further k-points of its own for the field's response): 9 s on 16 vCPUs (AMD EPYC).", "pydefect, finite-size charge corrections, 16 runs: 2 to 4 s each on 4 vCPUs (AMD EPYC), summing to 45 s.", "Its runs, timed or not, include those on the perfect crystal, and any on an element, but not those behind its hull of competing phases."]}}